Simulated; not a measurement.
{"material": "amorphous SiO₂/largely crystalline HfO₂ with an oxide layer of 50% B and 50% Ca", "family": "dipole layers between amorphous silica and largely crystalline hafnia", "design": {"dopant": "Ca", "codopant": "B", "share": 50}, "added_cations_1e14_per_cm2": {"B": 3.63, "Ca": 3.63}, "method": "Learned potentials made this structure. NEP89 quenched the two films, and PET-MAD relaxed them, and then, with every mass set to 25 u, melted the middle of the stack at 5000 K, held it at 3200 K for 4.5 ps, cooled it to 1400 K in 9 ps and then to 100 K, and relaxed it. r²SCAN at 500 eV (PAW, Γ point, dipole correction) then relaxed it for up to 12 steps, towards 0.12 eV/Å. Atoms tagged 0 stayed where the potentials put them, and those tagged 2 moved as one body. The undoped stacks' and crystalline oxides' values were calculated beforehand in the DFT code, with the same PAW files. A threshold shift is the vacuum step of a blank, which is the same stack with a layer of HfO₂, less this stack's.", "check_against_measurements": "This method missed its check: for six elements, differences between mean shifts were 0.32 V off, where 0.25 was allowed and predicting no change gives 0.44. That supports a large change's direction, and not its size. The other quantities are unchecked. No measured shift was compared for B. No measured shift was compared for Ca.", "limits": "There is no silicon channel, gate metal or fixed charge, and the layer was put at the interface by hand. The potentials have no explicit long-range electrostatics. PET-MAD's energies favour large dipoles more than r²SCAN's do, so it probably exaggerates differences between layers. The slab's free faces can set its gap. The melt's height is fixed by an assumed volume for each oxide, which the added thickness mostly repeats.", "note": "This is one small glass. Its step scatters from glass to glass by 0.6 to 1.2 V, depending on the layer, so only the mean of many is a prediction. A state's shares are as the DFT code divides it among the atoms, and another division would give other shares.", "zero_of_the_shifts": "The blank only adds HfO₂ to HfO₂, which should shift nothing, yet its vacuum step lies 0.26 ± 0.05 V from that of the stack with no layer, for an unknown cause. So the zero of these shifts is unsure by about that much, and those from the blank were mostly more negative than the measured ones.", "threshold_shift_of_all_cells_V": {"mean": -0.657, "standard_error": 0.076, "cells": 128, "mean_from_the_stack_with_no_layer": -0.392}, "r2SCAN": {"vacuum_step_hafnia_less_silica_eV": -0.273, "slab_gap_eV": 4.261, "highest_filled_state_shares": {"Si": 0.01, "O": 0.94, "Hf": 0.01, "Ca": 0.02, "B": 0.02}, "lowest_empty_state_shares": {"Si": 0.2, "O": 0.67, "Hf": 0.09, "Ca": 0.03, "B": 0.01}, "threshold_shift_V": -0.688, "largest_force_left_eV_per_angstrom": 0.222, "dopants": {"B": {"effective_coordination_number": 2.96, "oxygen_bond_angstrom": 1.372, "share_of_its_oxygens_on_Si": 0.33, "share_of_its_oxygens_on_Hf": 0.58}, "Ca": {"effective_coordination_number": 4.19, "oxygen_bond_angstrom": 2.293, "share_of_its_oxygens_on_Si": 0.36, "share_of_its_oxygens_on_Hf": 0.64}}, "Si_O_Si_bridges": 43, "oxygens_on_one_Si": 10, "O_O_bonds": 0}, "structure_from_the_learned_potentials": {"cell_angstrom": [10.5, 10.5, 29.0], "elements": "Si O Si O O Si Si O Si O O O O Si O Si O O O O Si O Si O O Si Si Si O O O O Si O O Si O O O Si O O O Si O Si O O O O O O O Si Si O O O O O O O Si Si Si O Si O O Si O O Hf Hf Hf Hf Hf O O O Hf Hf O Hf Hf O O O O O O Hf O O O O O O Hf Hf O Hf O O O O O O Hf O O O Hf O Hf O Hf Hf O O O O O Hf O Hf O O O O O Hf Hf O Hf Hf O O O O O O O O Ca O Ca O O O O O Ca O B O B B O B O Ca", "tags": "111100101001000000000101111000010101001010100010101100110001111111110011222122222111221121121212111112121112121222121121221212121221122121112122111111111111111111", "positions_angstrom": [[7.417, 4.866, 9.283], [5.624, 1.91, 11.92], [1.564, 1.97, 11.475], [0.376, 1.946, 12.498], [0.617, 8.298, 5.922], [5.634, 7.336, 8.603], [5.964, 3.491, 11.675], [6.863, 6.361, 9.053], [8.968, 9.508, 11.15], [8.092, 10.269, 7.999], [0.619, 5.64, 6.058], [4.859, 7.906, 9.902], [3.835, 1.949, 5.432], [0.667, 4.243, 6.888], [4.625, 6.351, 7.777], [8.202, 0.136, 6.404], [4.425, 3.103, 7.674], [7.179, 9.641, 5.592], [0.771, 4.534, 8.487], [8.822, 2.155, 8.633], [4.677, 1.736, 8.512], [6.621, 3.824, 10.235], [8.435, 2.931, 7.266], [2.527, 9.285, 9.845], [9.551, 6.317, 12.649], [3.058, 4.748, 11.203], [4.305, 1.134, 11.386], [1.352, 7.004, 6.518], [7.817, 1.752, 6.281], [5.42, 7.312, 5.431], [9.778, 3.491, 6.566], [10.48, 9.568, 10.559], [3.579, 0.453, 6.075], [6.958, 3.845, 12.889], [2.006, 3.444, 6.456], [3.777, 8.772, 10.736], [9.753, 10.49, 5.924], [1.272, 7.04, 8.152], [3.199, 7.939, 11.99], [5.799, 8.831, 5.997], [4.601, 10.055, 11.305], [2.869, 7.014, 5.97], [2.953, 1.414, 12.249], [7.788, 0.97, 9.047], [6.238, 1.427, 8.836], [0.658, 9.84, 6.42], [8.738, 5.254, 10.179], [2.009, 0.063, 5.866], [0.44, 6.44, 10.486], [0.725, 9.852, 8.029], [8.086, 0.239, 10.462], [4.224, 0.638, 19.26], [3.978, 0.544, 7.653], [3.627, 3.347, 6.278], [0.182, 6.301, 13.904], [1.353, 1.162, 10.059], [5.976, 8.555, 7.59], [4.214, 4.76, 5.679], [7.401, 4.099, 7.789], [0.666, 4.879, 14.349], [8.759, 9.759, 12.713], [3.976, 1.812, 9.947], [9.406, 6.484, 11.027], [1.305, 5.871, 9.251], [6.697, 4.757, 14.267], [4.54, 4.27, 11.59], [1.144, 10.109, 9.586], [8.597, 7.906, 10.842], [4.566, 9.791, 5.514], [4.319, 6.324, 6.174], [2.001, 3.536, 11.215], [2.801, 5.585, 9.848], [6.787, 4.4, 22.037], [9.374, 2.646, 23.136], [4.124, 9.649, 23.129], [2.468, 7.593, 18.333], [9.376, 9.646, 23.133], [8.227, 0.9, 23.561], [5.378, 6.147, 21.553], [2.656, 6.149, 21.748], [1.54, 4.4, 22.04], [5.35, 6.328, 19.137], [8.492, 5.867, 17.851], [10.238, 2.69, 19.427], [9.373, 6.145, 23.135], [5.418, 4.402, 23.512], [7.72, 4.224, 15.436], [8.815, 2.771, 17.82], [0.168, 7.902, 23.502], [5.526, 4.98, 17.052], [6.313, 2.371, 17.681], [1.54, 7.9, 22.032], [3.472, 5.924, 18.723], [8.226, 4.4, 23.564], [0.97, 2.504, 17.869], [0.167, 4.395, 23.51], [0.103, 0.055, 14.944], [2.695, 5.672, 12.502], [2.529, 1.277, 18.313], [1.665, 9.722, 16.096], [6.726, 6.278, 13.89], [6.789, 7.894, 22.034], [7.678, 8.195, 16.242], [2.653, 2.652, 21.752], [5.78, 7.578, 17.566], [5.195, 4.262, 14.759], [8.527, 0.59, 16.006], [0.129, 2.642, 21.554], [5.271, 2.528, 19.409], [7.908, 6.145, 21.742], [1.05, 4.446, 19.866], [5.374, 2.658, 21.553], [6.79, 0.899, 22.034], [2.653, 9.65, 21.741], [0.087, 9.609, 19.457], [5.416, 0.901, 23.501], [7.438, 4.214, 17.4], [7.796, 1.019, 17.93], [8.227, 7.892, 23.561], [9.311, 0.689, 19.233], [7.903, 2.651, 21.747], [2.977, 7.903, 23.559], [6.678, 0.903, 19.855], [4.124, 2.651, 23.138], [1.724, 9.706, 18.165], [1.538, 0.899, 22.034], [1.26, 7.881, 19.973], [2.977, 0.898, 23.56], [3.55, 2.992, 18.648], [0.126, 9.65, 21.548], [5.418, 7.9, 23.505], [5.482, 9.538, 19.465], [9.416, 7.407, 17.012], [2.976, 4.403, 23.569], [4.125, 6.15, 23.138], [10.067, 5.926, 19.588], [5.376, 9.645, 21.545], [6.563, 7.846, 19.992], [9.04, 4.297, 19.847], [6.2, 4.449, 19.599], [0.133, 6.145, 21.555], [2.787, 0.752, 16.365], [0.167, 0.894, 23.508], [7.9, 9.647, 21.752], [2.05, 4.464, 17.777], [9.903, 7.159, 15.06], [2.496, 3.79, 14.155], [3.33, 4.581, 16.039], [1.368, 7.376, 13.403], [9.386, 8.04, 19.016], [10.106, 9.482, 16.92], [4.007, 8.262, 19.419], [8.006, 7.941, 13.918], [1.274, 0.96, 19.961], [6.672, 8.469, 17.124], [2.57, 8.039, 16.358], [4.667, 4.639, 16.009], [9.678, 10.398, 15.937], [0.651, 6.403, 17.831], [2.413, 7.027, 12.619], [6.621, 9.763, 17.693], [9.178, 1.318, 13.61]]}, "structure_after_r2SCAN": {"cell_angstrom": [10.5, 10.5, 29.0], "elements": "Si O Si O O Si Si O Si O O O O Si O Si O O O O Si O Si O O Si Si Si O O O O Si O O Si O O O Si O O O Si O Si O O O O O O O Si Si O O O O O O O Si Si Si O Si O O Si O O Hf Hf Hf Hf Hf O O O Hf Hf O Hf Hf O O O O O O Hf O O O O O O Hf Hf O Hf O O O O O O Hf O O O Hf O Hf O Hf Hf O O O O O Hf O Hf O O O O O Hf Hf O Hf Hf O O O O O O O O Ca O Ca O O O O O Ca O B O B B O B O Ca", "tags": "111100101001000000000101111000010101001010100010101100110001111111110011222122222111221121121212111112121112121222121121221212121221122121112122111111111111111111", "positions_angstrom": [[7.365, 4.842, 9.282], [5.521, 1.879, 11.905], [1.452, 1.983, 11.405], [0.244, 2.079, 12.414], [0.617, 8.298, 5.922], [5.634, 7.336, 8.603], [5.874, 3.471, 11.675], [6.863, 6.361, 9.053], [8.952, 9.467, 11.102], [8.092, 10.269, 7.999], [0.619, 5.64, 6.058], [4.842, 7.921, 9.893], [3.835, 1.949, 5.432], [0.667, 4.243, 6.888], [4.625, 6.351, 7.777], [8.202, 0.136, 6.404], [4.425, 3.103, 7.674], [7.179, 9.641, 5.592], [0.771, 4.534, 8.487], [8.822, 2.155, 8.633], [4.677, 1.736, 8.512], [6.542, 3.812, 10.228], [8.435, 2.931, 7.266], [2.512, 9.292, 9.846], [9.399, 6.181, 12.57], [2.988, 4.746, 11.257], [4.201, 1.09, 11.386], [1.352, 7.004, 6.518], [7.817, 1.752, 6.281], [5.42, 7.312, 5.431], [9.778, 3.491, 6.566], [10.467, 9.51, 10.543], [3.579, 0.453, 6.075], [6.921, 3.718, 12.886], [2.006, 3.444, 6.456], [3.722, 8.719, 10.761], [9.753, 10.49, 5.924], [1.272, 7.04, 8.152], [3.096, 7.846, 11.96], [5.799, 8.831, 5.997], [4.517, 10.007, 11.384], [2.869, 7.014, 5.97], [2.806, 1.362, 12.187], [7.788, 0.97, 9.047], [6.238, 1.427, 8.836], [0.658, 9.84, 6.42], [8.711, 5.188, 10.131], [2.009, 0.063, 5.866], [0.381, 6.436, 10.454], [0.725, 9.852, 8.029], [8.11, 0.265, 10.455], [3.63, 0.951, 18.708], [3.978, 0.544, 7.653], [3.627, 3.347, 6.278], [-0.078, 6.426, 13.884], [1.248, 1.158, 10.008], [5.976, 8.555, 7.59], [4.214, 4.76, 5.679], [7.401, 4.099, 7.789], [0.403, 5.094, 14.58], [8.654, 9.747, 12.631], [3.93, 1.746, 9.924], [9.344, 6.433, 10.974], [1.294, 5.872, 9.257], [6.498, 4.859, 14.097], [4.477, 4.274, 11.589], [1.123, 10.088, 9.582], [8.548, 7.875, 10.777], [4.566, 9.791, 5.514], [4.319, 6.324, 6.174], [1.954, 3.518, 11.143], [2.769, 5.602, 9.893], [6.108, 4.716, 21.562], [8.695, 2.963, 22.66], [3.445, 9.965, 22.653], [1.845, 7.928, 17.867], [8.697, 9.962, 22.658], [7.548, 1.216, 23.086], [4.699, 6.464, 21.077], [1.977, 6.465, 21.273], [0.861, 4.716, 21.564], [4.738, 6.622, 18.562], [7.751, 6.395, 17.612], [9.677, 2.974, 18.898], [8.694, 6.461, 22.66], [4.739, 4.718, 23.036], [7.497, 4.723, 15.36], [8.302, 2.939, 17.303], [-0.512, 8.218, 23.026], [5.062, 5.257, 16.782], [5.777, 2.73, 17.306], [0.861, 8.216, 21.556], [2.852, 6.25, 18.133], [7.547, 4.716, 23.088], [0.397, 2.842, 17.328], [-0.512, 4.711, 23.034], [-0.457, 0.514, 14.605], [2.501, 5.613, 12.537], [1.945, 1.64, 17.815], [1.077, 10.069, 15.65], [6.39, 6.233, 13.337], [6.11, 8.211, 21.558], [7.048, 8.472, 15.716], [1.974, 2.968, 21.276], [5.085, 7.909, 16.994], [5.044, 4.287, 14.581], [7.871, 0.874, 15.511], [-0.55, 2.958, 21.078], [4.633, 2.837, 18.962], [7.229, 6.462, 21.266], [0.367, 4.762, 19.364], [4.695, 2.974, 21.077], [6.111, 1.216, 21.558], [1.974, 9.966, 21.265], [-0.51, 9.966, 18.999], [4.737, 1.217, 23.025], [7.028, 4.519, 17.33], [7.171, 1.289, 17.48], [7.548, 8.208, 23.086], [8.679, 0.983, 18.807], [7.224, 2.967, 21.272], [2.298, 8.219, 23.083], [6.046, 1.185, 19.392], [3.445, 2.967, 22.663], [1.124, 10.074, 17.679], [0.859, 1.215, 21.559], [0.637, 8.213, 19.496], [2.298, 1.214, 23.084], [2.899, 3.349, 18.286], [-0.553, 9.967, 21.072], [4.739, 8.216, 23.029], [4.869, 9.835, 18.987], [8.759, 7.784, 16.64], [2.297, 4.719, 23.093], [3.446, 6.466, 22.662], [9.413, 6.264, 19.116], [4.697, 9.961, 21.07], [5.922, 8.148, 19.488], [8.36, 4.565, 19.148], [5.62, 4.746, 19.233], [-0.546, 6.461, 21.079], [2.164, 1.164, 15.82], [-0.512, 1.211, 23.032], [7.221, 9.963, 21.276], [1.415, 4.838, 17.162], [9.494, 7.438, 14.771], [1.744, 3.42, 14.165], [3.026, 4.41, 15.687], [1.137, 7.394, 13.254], [8.778, 8.428, 18.609], [9.465, 9.817, 16.48], [3.378, 8.59, 18.914], [7.567, 7.961, 13.525], [0.669, 1.323, 19.461], [6.021, 8.771, 16.585], [1.948, 8.366, 15.897], [4.337, 4.679, 15.716], [9.059, 10.755, 15.515], [-0.019, 6.75, 17.394], [2.239, 6.974, 12.591], [6.014, 10.045, 17.195], [8.676, 1.538, 13.147]]}, "run_times": ["melt and quench of 2 cells with the learned potential PET-MAD, 64 runs (162 atoms): 2,116 to 6,489 s each on 4 vCPUs (AMD EPYC, Intel Xeon).", "r²SCAN relaxation, 128 runs (162 atoms): 113 to 1,052 s each on 16 vCPUs (AMD EPYC, Intel Xeon).", "HSE06 single point, 4 runs (162 atoms): 430 to 796 s each on 16 vCPUs (AMD EPYC, Intel Xeon)."]}